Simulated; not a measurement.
{"formula": "MnCr2S4", "space_group": "Fd-3m", "property": "the elastic constants, and the bulk, shear and Young's moduli, in a hybrid", "method": {"name": "small strains in a hybrid, starting from the crystal as relaxed in HSEsol", "program": "dft", "run_in": "HSEsol", "as_run": ["The DFT code strained the relaxed crystal in HSEsol. Its stresses aren't corrected for its coarse k-mesh, since we make no such correction for a magnetic insulator."], "in_general": "The crystal is strained slightly along each independent direction, in the hybrid that relaxed it and its own magnetic order. Each cell's atoms are relaxed on a coarse k-mesh, and r²SCAN's change of stress on a fine one corrects for that, except in a magnetic or correlated insulator, or where a strain nearly closes r²SCAN's gap. The moduli are Hill's means at 0 K. The DFT code relaxes the crystal and each strained cell's atoms, and gives the stresses. Our own scripts combine them and fit the constants."}, "notes": ["The DFT code strained the relaxed crystal in HSEsol. Its stresses aren't corrected for its coarse k-mesh, since we make no such correction for a magnetic insulator."], "values": {"bulk_modulus_in_GPa": 97, "shear_modulus_in_GPa": 37, "Young's_modulus_in_GPa": 99}, "structure": {"origin_choice": 2, "cell": {"a": 10.053}, "sites": [["Mn", "8a", 0.125, 0.125, 0.125], ["Cr", "16d", 0.5, 0.5, 0.5], ["S", "32e", 0.262, 0.262, 0.262]], "relaxed_in": "HSEsol", "starting_structure": "a measured one from the Crystallography Open Database"}, "notes_on_the_results": {"notes": ["Elastic constants in GPa (atoms relaxed under strains of about 1%): C₁₁ = 132, C₁₂ = 79.3, C₄₄ = 46.7.", "A polycrystal, by Hill's mean: bulk modulus 96.8 GPa, shear modulus 37.1 GPa, Young's modulus 98.6 GPa, Poisson's ratio 0.33."]}, "run_times": {"this_calculation": ["HSEsol relaxation in a fixed cell for the elastic constants, 3 runs (14 atoms, 3×3×3 k-mesh, spin-polarised): from 87 s (2 steps) to 8.4 min (6 steps) on 16 vCPUs, summing to 16 min."]}}